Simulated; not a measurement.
{"what": "The passage of one Cs atom through monolayer 1H-WS₂ with a vacancy of one W and three of its S neighbours (cut from the upper face).", "series": ["Metals through monolayer 1H-WS₂ with a vacancy of one W and three of its S neighbours (cut from the upper face) (the metal changes)", "Cs through openings in monolayer 1H-WS₂ (the opening changes)"], "method": "Plane-wave PAW DFT in our DFT code, with a smooth cutoff about 330 eV, Gaussian smearing of 0.01 eV, a dipole correction and a search for lower electronic states at each minimum and top. Structures, and every value that names no other method, are from r²SCAN+rVV10 on Γ alone, at its own lattice constant. The values of HSE06+rVV10, rev-vdW-DF2, RPBE are single points at those structures, and not their own minima or saddles. HSE06's rVV10 has our DFT code's own fitted damping. RPBE has no dispersion. Each value under energies includes the change that r²SCAN+rVV10 gave on a Γ-centred 3×3 k-mesh. The periodic cell is neutral, with one guest, and the sheet free-standing, with no substrate, metal film or field. Energies are static, with no zero-point or thermal terms, and with collinear spin and no spin–orbit coupling.", "search": "The learned potential PET-MAD-S 1.6 proposed the structures: it dropped the atom on up to ten spots of each face (or of one, where they're alike) and put it at 16 random places in the sheet, all within 2.4 Å of the defect's middle, and relaxed 15 ways through, of which 1 had its minima relaxed in DFT. The minima and tops given here were then relaxed in r²SCAN+rVV10, with every atom free and the cell fixed, the tops by a climbing elastic band. The atom was also dropped into the widest channel in r²SCAN+rVV10 itself. The path is the lowest over all those hops, which may be joined through copies by symmetry. Hops that looked far lower than the highest weren't climbed. No path was tried on which the atom stays behind in place of one of the sheet's, so a lower route may exist.", "lab_check": "The barriers are unchecked, as we found no measured one for a metal's passage through a known opening. Against related measurements, mostly on supported sheets or bulk crystals, r²SCAN+rVV10 missed two of our marks. Taking a top under the free atom's energy plus 0.3 eV as passable, it gave 4 of 5 reported outcomes (3 of them inferred with DFT's help), but not the only one that was blocked, Au at bilayer silica. For K on graphene it gave a binding 46% (0.46 eV) stronger, and a height just over 7% lower, than those on graphite, against marks of 25% and 7%. It met our marks on 6 bond lengths in graphene's holes (1.2% off on average; 4 are EXAFS fits of N-doped carbon powders) and on adatoms' sites and magnetism (5 of 6 right, but not Co's site).", "known_errors": "The search can miss a lower path or minimum. A second one, with other random starts and twice the effort, moved 5 of 58 random cases' barriers by over 0.1 eV: one down by 0.4 eV (53%), and four up by 8 to 14%. Another learned potential led DFT to a barrier over 0.1 eV lower in 2 of 27 (by 4 to 5%), and to such a deeper minimum in 1 of 28 (by 7% of its binding). Cells about twice as large moved 10 barriers by 0.05 eV on average (1.5% of their mean, but 45% of the smallest), and their binding energies by up to 7%, though the cases that depend most on the k-mesh weren't among them. In 4 cases VASP, on the same structures, differed by up to 0.02 eV in the barrier (at most 8%) and up to 0.13 eV in the binding energy (29% of that one).", "definitions": "A minimum counts if the guest has pulled none of the sheet's atoms from its place and lies within 3.2 Å of the defect's axis, or else only where no other was found. A landing is the lowest such one that an atom dropped from that side relaxed into, which can lie within the sheet, or at which the proposed paths stopped at over 2.1 Å from the middle on that side, if the way from there has the same top. A barrier is the path's top over that landing, so it leaves out the energy to get away again afterwards. The binding energy is the free atom's and the empty sheet's, less that of the deepest minimum that counts, which needn't lie on the path. A height is over the sheet's middle plane, as that lies about the atom. The solid metal is bcc Cs.", "empty_sheet": {"cell": "W26S51", "unstrained_lattice_constant_A": 3.17, "faces_are_alike": false, "widest_straight_channel_radius_to_the_nuclei_A": 1.7, "cell_moment_muB": {"r²SCAN+rVV10": 0.0, "HSE06+rVV10": 0.0, "rev-vdW-DF2": 0.0, "RPBE": 0.0}, "highest_filled_and_lowest_empty_level_from_the_upper_vacuum_eV": {"r²SCAN+rVV10": [-5.67, -4.69], "HSE06+rVV10": [-5.92, -4.55]}, "about": "This is the lowest form that was found from starts near the plain cut. One whose atoms have hopped to other sites could be lower.", "largest_move_as_the_opening_relaxed_A": 2.45, "rebuilt": "Its lowest form that was found, which is used here, has moved one S from a height of -1.6 to 0.8 Å."}, "free_atom_moment_muB": {"r²SCAN+rVV10": 1.0, "HSE06+rVV10": 1.0, "rev-vdW-DF2": 1.0, "RPBE": 1.0}, "energies": {"barrier_from_above_eV": {"r²SCAN+rVV10": 5.41, "HSE06+rVV10": 5.12, "rev-vdW-DF2": 5.14, "RPBE": 5.47}, "barrier_from_below_eV": {"r²SCAN+rVV10": 5.42, "HSE06+rVV10": 5.1, "rev-vdW-DF2": 5.17, "RPBE": 5.48}, "binding_energy_eV": {"r²SCAN+rVV10": 3.16, "HSE06+rVV10": 3.12, "rev-vdW-DF2": 2.87, "RPBE": 2.38}, "top_over_the_free_atom_eV": {"r²SCAN+rVV10": 2.26, "HSE06+rVV10": 1.98, "rev-vdW-DF2": 2.3, "RPBE": 3.1}, "deepest_minimum_over_the_solid_metal_eV": {"r²SCAN+rVV10": -2.39}, "top_over_the_solid_metal_eV": {"r²SCAN+rVV10": 3.03}, "deepest_minimum_over_an_adatom_on_the_perfect_sheet_eV": {"r²SCAN+rVV10": -1.47, "HSE06+rVV10": -1.48, "rev-vdW-DF2": -1.49, "RPBE": -1.49}, "top_over_an_adatom_on_the_perfect_sheet_eV": {"r²SCAN+rVV10": 3.95, "HSE06+rVV10": 3.62, "rev-vdW-DF2": 3.68, "RPBE": 3.99}}, "agreement": {"barrier_from_above": "The 4 functionals span 0.35 eV (6% of r²SCAN+rVV10's value), and agree on the sign.", "binding_energy": "The 4 functionals span 0.78 eV (25% of r²SCAN+rVV10's value), and agree on the sign.", "top_over_the_free_atom": "The 4 functionals span 1.12 eV (50% of r²SCAN+rVV10's value), and agree on the sign."}, "rates": {"about": "log₁₀ of the passages a second of an atom at the upper landing, by Arrhenius's law with an assumed, and not calculated, attempt frequency of 10¹³ per second. It leaves out getting away on the far side, and the atom's leaving by easier ways.", "at_100_C": {"r²SCAN+rVV10": -60.1, "HSE06+rVV10": -56.2, "rev-vdW-DF2": -56.4, "RPBE": -60.9, "spread_in_decades": 4.7}, "at_400_C": {"r²SCAN+rVV10": -27.5, "HSE06+rVV10": -25.3, "rev-vdW-DF2": -25.5, "RPBE": -28.0, "spread_in_decades": 2.6}}, "landing_from_above": {"height_A": 3.5, "nearest_neighbours_A": {"S": [3.56, 3.57, 3.67, 3.67, 3.68], "W": [4.03, 4.08]}, "guest_hirshfeld_moment_muB": 0.01, "guest_bader_charge_e": 0.88, "largest_move_of_a_sheet_atom_A": 0.35, "cell_moment_muB": {"r²SCAN+rVV10": 1.0, "HSE06+rVV10": 1.0, "rev-vdW-DF2": 1.0, "RPBE": 1.0}, "highest_filled_and_lowest_empty_level_from_the_upper_vacuum_eV": {"r²SCAN+rVV10": [-4.33, -3.99], "HSE06+rVV10": [-4.6, -3.88]}}, "landing_from_below": {"height_A": -3.72, "nearest_neighbours_A": {"S": [3.62, 3.63, 3.65, 3.66], "W": [4.04, 4.04]}, "guest_hirshfeld_moment_muB": 0.01, "guest_bader_charge_e": 0.88, "largest_move_of_a_sheet_atom_A": 0.31, "cell_moment_muB": {"r²SCAN+rVV10": 1.0, "HSE06+rVV10": 1.0, "rev-vdW-DF2": 1.0, "RPBE": 1.0}, "highest_filled_and_lowest_empty_level_from_the_upper_vacuum_eV": {"r²SCAN+rVV10": [-5.21, -4.9], "HSE06+rVV10": [-5.44, -4.77]}}, "top_of_the_path": {"height_A": -0.64, "nearest_neighbours_A": {"S": [2.89, 2.89, 3.11, 3.37, 3.38], "W": [3.12, 3.13, 3.38, 3.39, 3.65, 3.65]}, "guest_hirshfeld_moment_muB": 0.02, "guest_bader_charge_e": 0.65, "largest_move_of_a_sheet_atom_A": 1.4, "cell_moment_muB": {"r²SCAN+rVV10": 1.0, "HSE06+rVV10": 1.0, "rev-vdW-DF2": 1.0, "RPBE": 1.0}, "highest_filled_and_lowest_empty_level_from_the_upper_vacuum_eV": {"r²SCAN+rVV10": [-5.36, -5.12], "HSE06+rVV10": [-5.62, -4.98]}, "energy_of_bending_the_sheet_alone_eV": 3.13}, "path": {"about": "From above to below, in r²SCAN+rVV10, without the finer mesh. Energies count from the landing from above, and the images' include the smearing's entropy.", "steps": [{"minimum_eV": 0.0, "height_A": 3.5, "nearest_neighbours_A": {"S": [3.56, 3.57, 3.67, 3.67, 3.68], "W": [4.03, 4.08]}}, {"hop": "climbed", "top_eV": 5.39, "images_height_A": [3.5, 3.45, 2.79, 1.68, 0.69, -0.64, -2.04, -3.37, -3.72], "images_eV": [0.0, 0.17, 1.13, 2.76, 4.52, 5.39, 3.94, 0.9, -0.01], "images_cell_moment_muB": [1.0, 1.0, 1.0, 1.0, 1.0, 1.0, 1.0, 1.0, 1.0]}, {"minimum_eV": -0.01, "height_A": -3.72, "nearest_neighbours_A": {"S": [3.62, 3.63, 3.65, 3.66], "W": [4.04, 4.04]}}], "crosses_this_far_from_the_axis_A": 0.4}, "structures": {"about": "Cartesian positions in Å, from r²SCAN+rVV10, of the guest and of 24 of the sheet's atoms about its way.", "cell": [[14.265, 8.236, 0.0], [-14.265, 8.236, 0.0], [0.0, 0.0, 17.0]], "empty": ["W 3.17 0.02 -0.01", "S 4.71 -0.87 1.56", "S 4.72 -0.92 -1.58", "S -2.96 1.71 1.44", "S -3.17 1.83 -1.69", "S 1.16 -0.67 0.84", "W -1.57 2.78 -0.19", "S 0.06 1.61 -1.25", "S -1.55 4.51 1.47", "W 1.62 2.80 -0.10", "S 3.09 1.85 1.53", "S 3.17 1.78 -1.62", "S 1.56 4.56 1.51", "S 1.63 4.58 -1.64", "W -1.62 -2.80 -0.10", "S -0.05 -3.60 1.53", "S 0.05 -3.64 -1.62", "W 1.57 -2.75 -0.01", "S 3.10 -3.64 1.56", "S 3.16 -3.63 -1.58", "S -3.17 -3.63 1.51", "S -3.15 -3.70 -1.64", "W -3.19 -0.04 -0.19", "S -1.36 -0.86 -1.25"], "landing_from_above": ["Cs 0.04 1.83 3.42", "W 3.16 -0.06 0.01", "S 4.72 -0.88 1.58", "S 4.72 -0.95 -1.57", "S -2.91 1.72 1.42", "S -3.15 1.81 -1.68", "S 1.20 -0.67 1.00", "W -1.50 2.79 -0.23", "S 0.05 1.74 -1.58", "S -1.52 4.52 1.45", "W 1.52 2.82 -0.19", "S 3.01 1.85 1.47", "S 3.14 1.72 -1.61", "S 1.53 4.56 1.47", "S 1.62 4.63 -1.68", "W -1.61 -2.79 -0.08", "S -0.06 -3.60 1.55", "S 0.05 -3.62 -1.60", "W 1.57 -2.73 0.01", "S 3.11 -3.64 1.57", "S 3.16 -3.61 -1.56", "S -3.18 -3.63 1.53", "S -3.15 -3.69 -1.62", "W -3.17 -0.07 -0.17", "S -1.27 -0.81 -1.16"], "landing_from_below": ["Cs 1.51 -0.86 -3.56", "W 3.15 -0.07 0.04", "S 4.74 -0.88 1.58", "S 4.71 -0.95 -1.56", "S -2.96 1.72 1.44", "S -3.17 1.83 -1.70", "S 1.24 -0.71 1.14", "W -1.56 2.77 -0.19", "S 0.06 1.63 -1.37", "S -1.54 4.51 1.46", "W 1.56 2.81 -0.12", "S 3.04 1.85 1.51", "S 3.14 1.71 -1.58", "S 1.54 4.56 1.50", "S 1.62 4.59 -1.66", "W -1.64 -2.76 -0.11", "S -0.07 -3.57 1.53", "S 0.08 -3.58 -1.58", "W 1.62 -2.70 0.04", "S 3.13 -3.66 1.58", "S 3.18 -3.60 -1.56", "S -3.18 -3.62 1.51", "S -3.16 -3.69 -1.65", "W -3.18 -0.03 -0.19", "S -1.35 -0.85 -1.30"], "top_of_the_path": ["Cs 0.37 -0.21 -0.60", "W 3.34 -0.21 0.38", "S 4.97 -0.96 1.83", "S 4.73 -1.03 -1.36", "S -2.79 1.61 1.15", "S -3.18 1.84 -1.86", "S 1.86 -1.08 1.98", "W -1.49 2.93 -0.44", "S 0.04 2.27 -2.05", "S -1.50 4.51 1.34", "W 1.49 2.98 -0.35", "S 2.85 1.89 1.48", "S 3.11 1.55 -1.48", "S 1.46 4.58 1.40", "S 1.64 4.81 -1.77", "W -1.83 -2.77 -0.35", "S -0.20 -3.42 1.49", "S 0.21 -3.47 -1.48", "W 1.85 -2.78 0.37", "S 3.31 -3.82 1.83", "S 3.26 -3.58 -1.36", "S -3.24 -3.56 1.40", "S -3.34 -3.83 -1.76", "W -3.28 -0.17 -0.44", "S -1.94 -1.17 -2.04"]}, "run_times": ["relaxation with r²SCAN+rVV10 in our DFT code (3 atoms): 5 s on 8 vCPUs (AMD EPYC).", "starting structures, relaxed by the learned potential PET-MAD-S 1.6 (77 atoms): 60 s on 4 vCPUs (AMD EPYC).", "r²SCAN+rVV10 relaxations in our DFT code, with searches for lower electronic states, 32 runs (77 to 78 atoms): 67 to 658 s each on 16 vCPUs (AMD EPYC, Intel Xeon).", "a search for resting places and paths, by the learned potential PET-MAD-S 1.6 (78 atoms): 1,831 s on 8 vCPUs (AMD EPYC).", "r²SCAN+rVV10 climbing elastic band in our DFT code, with a search for lower electronic states at its top (78 atoms): 1,995 s on 16 vCPUs (Intel Xeon).", "single points in our DFT code, with searches for lower electronic states, by r²SCAN+rVV10, rev-vdW-DF2, RPBE, 5 runs (1 to 78 atoms): 49 to 1,152 s each on 16 vCPUs (AMD EPYC, Intel Xeon).", "HSE06+rVV10 single point in our DFT code, started from r²SCAN+rVV10's, with searches for lower electronic states, 3 runs (78 atoms): 32 to 96 s each on one H100.", "single points in our DFT code, with searches for lower electronic states, by r²SCAN+rVV10 (77 atoms): 667 s on 16 vCPUs (Intel Xeon).", "HSE06+rVV10 single point in our DFT code, started from r²SCAN+rVV10's, with searches for lower electronic states, 2 runs (1 to 77 atoms): 10 to 36 s each on one H200.", "r²SCAN+rVV10 relaxation of the solid metal in our DFT code (1 atoms): 21 s on 8 vCPUs (AMD EPYC)."]}